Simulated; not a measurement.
{"formula": "Ag2MoI4O14", "space_group": "C2/c", "property": "relaxed structure and ground state", "method": {"name": "PBE0", "program": "dft", "in_general": "The crystal is relaxed with density functional theory in a plane-wave PAW code, using PBE0, a hybrid functional with a quarter of exact exchange, with spin. DFT starts from a learned potential's guess (PET-MAD or PET-OMat) where that lies near the starting structure, and from the starting structure too where the guess goes far. A few collinear magnetic orders are tried wherever a moment survives, and the relaxation keeps the starting symmetry unless such an order lowers it. All this is at 0 K, for perfectly ordered crystals, without zero-point energy, spin–orbit coupling, a Hubbard U or long-range dispersion forces. Here r²SCAN relaxes each crystal first and searches its magnetic orders. PBE0 then relaxes it again on a coarser k-mesh, and its energy is corrected to the usual mesh by the change that r²SCAN shows between the two. In HSE06, where we tested it, that leaves an error of about 2 meV per atom in an insulator, and up to 20 in a metal. Where both functionals give a crystal no moments and a gap of over 0.15 eV, and r²SCAN shows that the coarser mesh displaces its structure, that is corrected in the same way.", "caveats": ["Here k is in the reciprocal axes of the conventional cell. PBE0 is meant for wide gaps. In our tests, those that it put under 5 eV were 0.5 eV too wide on average, though ZnO's and AgCl's were a little too narrow."]}, "structure": {"cell": {"a": 12.7, "b": 5.807, "c": 17.72, "beta": 99.04}, "sites": [["Ag", "8f", 0.1704, 0.0038, 0.4592], ["Mo", "4e", 0, 0.9129, 0.25], ["I", "8f", 0.0432, 0.4086, 0.5878], ["I", "8f", 0.2091, 0.507, 0.8271], ["O", "8f", 0.0104, 0.1626, 0.858], ["O", "8f", 0.0484, 0.3098, 0.9959], ["O", "8f", 0.1065, 0.0923, 0.2564], ["O", "8f", 0.1137, 0.3795, 0.7504], ["O", "8f", 0.1196, 0.3876, 0.3887], ["O", "8f", 0.1602, 0.2565, 0.5689], ["O", "8f", 0.2403, 0.2446, 0.1217]], "relaxed_in": "PBE0", "starting_structure": "a measured one from the Crystallography Open Database", "before_relaxation": {"space_group": "C2/c", "cell": {"a": 12.629, "b": 5.703, "c": 17.521, "beta": 99.78}, "sites": [["Ag", "8f", 0.1768, 0.0036, 0.461], ["Mo", "4e", 0, 0.9341, 0.25], ["I", "8f", 0.0413, 0.3962, 0.5886], ["I", "8f", 0.213, 0.4908, 0.8254], ["O", "8f", 0.0134, 0.1367, 0.8604], ["O", "8f", 0.0485, 0.3008, 0.9992], ["O", "8f", 0.1087, 0.1181, 0.2569], ["O", "8f", 0.1119, 0.3606, 0.7482], ["O", "8f", 0.127, 0.4086, 0.3911], ["O", "8f", 0.1612, 0.2468, 0.571], ["O", "8f", 0.2321, 0.2707, 0.1258]]}}, "values": {"volume_Å3_per_atom": 15.37, "density_g_per_cm3": 5.37, "formation_energy_eV_per_atom": -0.499, "band_gap_eV": 4.34, "least_direct_gap_eV": 4.45, "magnetic_order": "none"}, "measured": ["Measured at an unlisted temperature: a = 12.629 Å, b = 5.703 Å, c = 17.521 Å and β = 99.78° (Sun et al., Dalton Transactions, 2009; COD 7024506). The relaxed volume is 3.8% larger. In the measured cell, the relaxed fractional coordinates put every atom within 0.21 Å of its measured place."], "notes_on_the_results": {"notes": ["Relaxed Ag₂MoI₄O₁₄: space group C2/c, 42 atoms in the primitive cell, 15.37 Å³ per atom, 5.37 g/cm³", "Neighbours: Ag has 6 O at 2.46 to 2.67 Å [distorted AgO₆ trigonal prism]. Mo has 6 O (2 at 1.70, 2 at 1.95 and 2 at 2.23 Å, the nearest two 104° apart) [MoO₆ octahedron, uneven bonds, angles 77 to 104°]. I1 has 5 O (3 at 1.80 to 1.91 and 2 at 2.32 to 2.47 Å) [IO₃ trigonal pyramid]. I2 has 3 O (1 at 1.79, 1 at 1.80 and 1 at 1.83 Å) [IO₃ trigonal pyramid]. O1 has 1 I at 1.91 Å, 1 Mo at 1.95 Å (I–O–Mo 134°) and 1 Ag at 2.67 Å. O2 and O5 have 2 I (1 at 1.80 to 1.83 and 1 at 2.32 to 2.47 Å) and 1 Ag at 2.54 to 2.59 Å. O3 has 1 Mo at 1.70 Å. O4 has 1 I at 1.83 Å and 1 Mo at 2.23 Å (I–O–Mo 132°). O6 has 1 I at 1.80 Å and 2 Ag at 2.46 and 2.67 Å. O7 has 1 I at 1.79 Å and 1 Ag at 2.47 Å (I–O–Ag 129°). The shortest Ag–Ag distance is 3.67 Å.", "Formation energy: −0.499 eV per atom, from fcc Ag (space group Fm-3m), bcc Mo (space group Im-3m), solid I₂ (space group Cmce) and O₂ molecules.", "Magnetism: no moments.", "r²SCAN had relaxed the crystal to 14.76 Å³ per atom.", "Band gap (PBE0): 4.34 eV, indirect, from the zone-boundary point k = (1, 0, 0) to a point near k = (0, 0.47, 0). The least direct gap is 4.45 eV, at the zone-boundary point k = (1, 0, 0). On this structure r²SCAN's gap is 2.48 eV, from the zone-boundary point k = (1, 0, 0) to the zone-boundary point k = (0.5, 0.5, 0), and its least direct gap is 2.54 eV. Here k is in the reciprocal axes of the conventional cell. PBE0 is meant for wide gaps. In our tests, those that it put under 5 eV were 0.5 eV too wide on average, though ZnO's and AgCl's were a little too narrow."]}, "run_times": {"this_calculation": ["The learned potential PET-MAD, first guess at the structure, which DFT may not use (42 atoms): 20 s on 4 vCPUs (AMD EPYC).", "r²SCAN single point, 2 runs (42 atoms): 11 s (15 k-points, spin-polarised) and 15 s (80 k-points) on 16 vCPUs (AMD EPYC).", "r²SCAN single point (42 atoms, 12 k-points): 31 s on 4 vCPUs (Intel Xeon).", "r²SCAN relaxation, 2 runs (42 atoms): 22 s (80 k-points, 2 steps) and 26 s (15 k-points, 12 steps) on 16 vCPUs (AMD EPYC).", "PBE0 relaxation (42 atoms, 12 k-points, 10 steps): 3.4 min on 16 vCPUs (AMD EPYC).", "r²SCAN single point with band energies, 3 runs (42 atoms, 15 k-points): from 12 s (bands at 24 k-points) to 35 s (bands at 52 k-points) on 16 vCPUs, summing to 62 s.", "PBE0 single point with band energies (42 atoms, 15 k-points, bands at 5 k-points): 90 s on 32 vCPUs (Intel Xeon).", "Together these used 2.4 vCPU-hours."]}}